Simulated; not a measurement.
{"formula": "PrRhSn", "space_group": "P-62m", "property": "shifts of the vibrations at Γ with pressure", "method": {"name": "harmonic modes at Γ, from force constants by perturbation theory in r²SCAN, in cells with 2% less and more volume, with the shape and atoms relaxed", "program": "Our DFT code, with our own scripts for the modes and their slopes", "known_error": "In our only test on a metal, Sb, the slope was nearly twice the measured one, while in 14 insulators without moments, half of 62 measured slopes, all under 10 cm⁻¹ per GPa, were met within 0.4."}, "notes": ["A Grüneisen parameter is −d ln ν/d ln V, and a slope is that times the frequency over the bulk modulus, both at zero pressure and 0 K.", "In our tests, two codes' Grüneisen parameters differed by up to 0.15 for lines above 170 cm⁻¹, and mostly by up to 0.4 for those from 90 to 150, and none under 90 was compared. For a line near 90 cm⁻¹ that pressure softens fast, they were −5.9 and −4.4.", "In our tests on 20 non-magnetic metals in r²SCAN, 1.5 times the k-points along each axis changed the highest line's Grüneisen parameter by 3% or less in 18, and by 10 and 14% in the other two.", "The k-points can move a metal's low modes far: in our tests a denser mesh raised one by half in one metal, and made a large imaginary one real in another.", "Our tests of these vibrations against measurement had no crystal with a partly filled 4f shell in the core.", "The values leave out spin–orbit coupling.", "The remaining notes are on the crystal's structure and ground state.", "Pr is calculated as trivalent, with its 4f electrons held in the core, so their moment and levels are left out. Its PAW file is pslibrary's, regenerated with an added f projector that was set by agreement with VASP.", "The ground state's values with spin–orbit coupling are our DFT code's without it, plus the changes that VASP finds in r²SCAN, since our DFT code can't add it with our PAW files that hold 4f electrons in the core."], "caution": "Some of these results are doubtful; see the notes after them.", "values": {"highest_mode_slope_cm-1_per_GPa": 3.8, "highest_mode_gruneisen_parameter": 2.09, "least_gruneisen_parameter_of_modes_from_50_cm-1": 1.4, "modes": [{"frequency_cm-1": 70, "symmetry": "E′", "allowed_in": "Raman and infrared", "gruneisen_parameter": 1.4, "slope_cm-1_per_GPa": 1.0, "kinetic_energy_and_motion": "Rh 60%, Sn 28%"}, {"frequency_cm-1": 90, "symmetry": "E″", "allowed_in": "Raman", "gruneisen_parameter": 2.4, "slope_cm-1_per_GPa": 2.1, "kinetic_energy_and_motion": "Pr 94%"}, {"frequency_cm-1": 91, "symmetry": "A2′", "allowed_in": "neither Raman nor infrared", "gruneisen_parameter": 1.6, "slope_cm-1_per_GPa": 1.4, "kinetic_energy_and_motion": "Sn 70%, Pr 30%"}, {"frequency_cm-1": 91, "symmetry": "A1′", "allowed_in": "Raman", "gruneisen_parameter": 2.2, "slope_cm-1_per_GPa": 1.9, "kinetic_energy_and_motion": "Pr 81%, Sn 19%"}, {"frequency_cm-1": 95, "symmetry": "E′", "allowed_in": "Raman and infrared", "gruneisen_parameter": 1.7, "slope_cm-1_per_GPa": 1.5, "kinetic_energy_and_motion": "Pr 61%, Rh 27%"}, {"frequency_cm-1": 97, "symmetry": "A1″", "allowed_in": "neither Raman nor infrared", "gruneisen_parameter": 2.0, "slope_cm-1_per_GPa": 1.8, "kinetic_energy_and_motion": "Rh 100%"}, {"frequency_cm-1": 99, "symmetry": "A2″", "allowed_in": "infrared", "gruneisen_parameter": 2.1, "slope_cm-1_per_GPa": 1.9, "kinetic_energy_and_motion": "Rh 86%"}, {"frequency_cm-1": 116, "symmetry": "E′", "allowed_in": "Raman and infrared", "gruneisen_parameter": 2.9, "slope_cm-1_per_GPa": 3.2, "kinetic_energy_and_motion": "Rh 69%, Pr 27%"}, {"frequency_cm-1": 120, "symmetry": "E′", "allowed_in": "Raman and infrared", "gruneisen_parameter": 2.8, "slope_cm-1_per_GPa": 3.2, "kinetic_energy_and_motion": "Rh 76%, Pr 17%"}, {"frequency_cm-1": 126, "symmetry": "A2″", "allowed_in": "infrared", "gruneisen_parameter": 2.3, "slope_cm-1_per_GPa": 2.8, "kinetic_energy_and_motion": "Pr 57%, Rh 28%, Sn 15%"}, {"frequency_cm-1": 133, "symmetry": "E″", "allowed_in": "Raman", "gruneisen_parameter": 1.7, "slope_cm-1_per_GPa": 2.2, "kinetic_energy_and_motion": "Sn 94%"}, {"frequency_cm-1": 144, "symmetry": "E′", "allowed_in": "Raman and infrared", "gruneisen_parameter": 2.1, "slope_cm-1_per_GPa": 2.8, "kinetic_energy_and_motion": "Sn 49%, Pr 45%"}, {"frequency_cm-1": 148, "symmetry": "E′", "allowed_in": "Raman and infrared", "gruneisen_parameter": 2.6, "slope_cm-1_per_GPa": 3.7, "kinetic_energy_and_motion": "Sn 67%, Rh 33%"}, {"frequency_cm-1": 152, "symmetry": "A2′", "allowed_in": "neither Raman nor infrared", "gruneisen_parameter": 1.6, "slope_cm-1_per_GPa": 2.3, "kinetic_energy_and_motion": "Pr 70%, Sn 30%"}, {"frequency_cm-1": 166, "symmetry": "A1′", "allowed_in": "Raman", "gruneisen_parameter": 2.1, "slope_cm-1_per_GPa": 3.4, "kinetic_energy_and_motion": "Sn 81%, Pr 19%"}, {"frequency_cm-1": 189, "symmetry": "A2″", "allowed_in": "infrared", "gruneisen_parameter": 2.09, "slope_cm-1_per_GPa": 3.8, "kinetic_energy_and_motion": "Rh 58%, Sn 39%"}], "bulk_modulus_GPa": 105, "percent_change_of_axes_for_1_percent_of_volume": {"a": 0.36, "c": 0.28}}, "structure": {"cell": {"a": 7.477, "c": 4.196}, "sites": [["Pr", "3f", 0.4146, 0, 0], ["Rh", "1a", 0, 0, 0], ["Rh", "2d", "1/3", "2/3", 0.5], ["Sn", "3g", 0.7527, 0, 0.5]], "relaxed_in": "r²SCAN", "starting_structure": "a calculated one from the Materials Project"}, "ground_state": {"method": "r²SCAN", "program": "our DFT code", "energy_above_hull_meV_per_atom": 0, "magnetic_order_without_4f_moments": "none"}, "notes_on_the_results": {"notes": ["If it's really a metal, free electrons largely hide the infrared lines.", "A separate calculation of its harmonic spectrum, by frozen waves, found no imaginary mode at its own wavevectors.", "The remaining notes are on the crystal's structure and ground state.", "Learned potentials relaxed some other structures of this formula and put them higher, and DFT didn't calculate them, so one may still be lower."]}, "run_times": {"this_property": ["Our DFT code, r²SCAN relaxation in a fixed cell, 7 runs (9 atoms, 588 k-points): from 17 s to 38 s (both of those: 2 steps) on 16 vCPUs (Intel Xeon), summing to 3.1 min.", "Our DFT code, r²SCAN DFPT Γ-point phonons with their ground state, 3 runs (9 atoms, 588 k-points): 19 to 34 min each on 16 vCPUs (Intel Xeon), summing to 72 min.", "Together these used 20 vCPU-hours."]}}